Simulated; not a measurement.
{"material": "amorphous InGaZnO₄", "defect": "interstitial Na", "method": "These results are calculated by density functional theory, in the hybrid HSE06 unless a key names another functional. The film is modelled by 6 periodic cells, with no surface, which were chosen from 8 for a low energy and a wide gap. First the learned potential PET-MAD-S 1.6 quenched them from the melt at about 60 K/ps, with springs to keep hot anions from pairing. r²SCAN then aged each by keeping whichever of over 100 local disturbances lowered it, and r²SCAN+rVV10 relaxed it to zero stress. Plain r²SCAN then relaxed its atoms once more. Each site is a random hollow of a cell. The film only relaxes about the defect, and isn't melted or annealed with it, so an impurity that was there during growth may be bonded otherwise. The search can move the defect by a bond or more, and to another place at each charge. Our plane-wave PAW DFT code relaxed each charge at fixed volume and spin, first in r²SCAN (500 eV) from distorted starts and from the neighbouring charges' structures, and then in HSE06 (450 eV) from the best of those, at the k-point (¼, ¼, ¼), with Γ too for the band edges. Spin–orbit coupling and zero-point motion are left out. Charged cells have Kumagai and Oba's correction, and vertical levels that of Gake et al., both in our own code, with the film's dielectric constants from perturbation theory in r²SCAN, at Γ in one to three of its cells.", "known_error": "In our tests, mostly on vacancies, H and main-group guests in oxides and nitrides, a site's thermodynamic level in HSE06 moved by 0.05 eV in VASP at the same structures (root mean square), by 0.2 in a cell four times as large, and by 0.2 with 60% more starts, which moved a mean of six sites by 0.1. Most hardly moved, and a few by 1 eV or more. Those starts moved HSE06's vertical levels by 0.4 eV, and formation energies in both HSE06 and r²SCAN by 0.2, apart from two sites in Si₃N₄. Where we compared them, HSE06's gaps of such cells lay from about 1.5 eV under measured ones (SiO₂ and AlN) to about 1 over (Nb₂O₅), so whether a level near an edge is in a real film's gap isn't settled.", "check_against_measurements": "In HSE06, eleven vertical levels in amorphous oxides were 0.9 eV from measured absorption, photoemission and detrapping energies (root mean square), which misses our bar of 0.6, though an absorption also has the attraction that these leave out. The error in a change was 1.2 eV, against 2.1 for predicting none. HSE06's thermodynamic levels in two silicate glasses failed against redox potentials in melts: under 80% of pairs were in order, and changes were worse than predicting none. A melt compensates each charge and these cells don't, and the errors follow the defect's charge, by about 1 eV for each unit.", "definitions": "A level is the Fermi level at which two relaxed charges are equal in energy, whatever barrier lies between them. A vertical level keeps the atoms of its first charge, and has no attraction between electron and hole. Each method's edges are its own highest filled and lowest empty levels of the same cell with nothing added. They can be tail states, and they and the film's own traps can lie on the miscoordinated atoms that a fast quench leaves. U is the level at which a charge gains an electron less that at which it loses one. It is given only at sites where every carrier is on or beside the defect, and the spin on the Na changes in both steps with no bond between anions made or broken, so its mean needn't be the difference of the mean levels. A carrier counts as spread if under about half of it lies in a sphere of 15 atoms' volume. So small a cell can't hold a shallow, hydrogen-like state. A state with no unpaired electron is spin-restricted. Each method has its own state of each charge, which is the lowest that it found, except that one with a spread carrier has to be 0.7 eV lower to count, and one with a carrier trapped elsewhere 0.5 eV. Charges that weren't tried can be lower, as the film itself can trap further carriers. A bond is any contact within 0.45 Å of the covalent radii's sum that no third atom bridges at over 80°. Formation energies have the Fermi level at the method's own valence edge, and exchange atoms with bcc Na. They leave out what the glass itself gained, where undoing the defect shows a gain. If the Na held all the change, its formal valence would be the charge. An atom's spin or share is that in its Voronoi cell.", "charges_tried": ["+1", "0"], "site": "5 of 6", "place_angstrom": [7.57, 9.58, 0.85], "the_host_cells_atoms_by_number_of_bonds_in_r2scan": {"Ga": {"4": 8, "5": 6, "6": 1}, "In": {"5": 9, "6": 6}, "O": {"3": 26, "4": 33, "5": 1}, "Zn": {"4": 9, "5": 6}}, "structure_before_relaxing_made_from_the_r2scan_host": {"lattice_angstrom": [[10.6, -0.059, 0.395], [-0.066, 11.175, 0.141], [0.393, 0.138, 10.858]], "positions_angstrom": {"Ga1": [1.38, 1.58, 4.5], "Ga2": [7.53, 7.0, 7.79], "Ga3": [9.62, 3.79, 11.62], "Ga4": [6.83, 8.03, 1.94], "Ga5": [9.24, 5.79, 5.77], "Ga6": [1.79, 3.6, 10.09], "Ga7": [7.7, 9.01, 9.91], "Ga8": [8.9, 9.95, 2.84], "Ga9": [10.63, 9.94, 10.48], "Ga10": [6.16, 10.02, 4.34], "Ga11": [10.18, 0.3, 7.82], "Ga12": [4.55, 5.73, 8.02], "Ga13": [0.6, 0.94, 1.08], "Ga14": [3.79, 7.86, 2.95], "Ga15": [2.96, 10.73, 3.1], "In16": [4.74, 8.88, 8.29], "In17": [4.04, 1.18, 6.01], "In18": [5.61, 6.95, 5.17], "In19": [6.97, 5.19, 2.85], "In20": [2.23, 6.42, 6.03], "In21": [8.05, 1.34, 9.71], "In22": [6.56, 4.03, 5.97], "In23": [4.73, 2.64, 8.94], "In24": [10.04, 5.07, 8.82], "In25": [2.7, 0.05, 8.93], "In26": [8.59, 1.82, 3.44], "In27": [10.65, 8.45, 7.77], "In28": [0.81, 7.82, 3.64], "In29": [9.82, 7.12, 0.9], "In30": [0.23, 4.5, 3.02], "O31": [0.6, 2.84, 11.37], "O32": [8.21, 6.08, 9.19], "O33": [2.21, 4.14, 2.46], "O34": [0.51, 6.43, 2.05], "O35": [2.48, 11.25, 4.87], "O36": [0.88, 3.6, 8.49], "O37": [1.32, 8.24, 10.39], "O38": [10.33, 5.34, 10.89], "O39": [8.12, 6.76, 2.06], "O40": [5.58, 7.15, 3.04], "O41": [2.74, 2.77, 5.14], "O42": [0.54, 1.57, 6.31], "O43": [2.83, 6.67, 3.99], "O44": [5.39, 4.55, 9.18], "O45": [3.86, 10.44, 7.25], "O46": [8.47, 1.33, 7.61], "O47": [1.84, 1.09, 2.49], "O48": [6.68, 8.7, 5.5], "O49": [3.15, 2.37, 10.46], "O50": [8.86, 3.96, 2.55], "O51": [7.97, 11.05, 4.67], "O52": [1.2, -0.35, -0.07], "O53": [6.78, 8.56, 8.34], "O54": [3.13, 1.77, 7.86], "O55": [9.65, 8.81, 4.06], "O56": [5.58, 0.54, 4.77], "O57": [8.51, 3.34, 10.25], "O58": [6.19, 5.92, 7.02], "O59": [2.16, 9.14, 2.52], "O60": [5.65, 2.38, 6.96], "O61": [4.06, 10.01, 10.06], "O62": [4.07, 7.58, 6.56], "O63": [4.29, 9.35, 4.07], "O64": [10.51, 2.56, 4.36], "O65": [3.48, 7.29, 1.2], "O66": [7.12, 10.67, 10.28], "O67": [7.86, 2.65, 5.19], "O68": [10.95, 5.73, 5.14], "O69": [5.98, 4.92, 0.96], "O70": [9.68, 0.44, 2.34], "O71": [9.35, 9.18, 1.2], "O72": [4.34, 11.2, 1.99], "O73": [1.4, 8.38, 5.66], "O74": [4.21, 7.08, 9.25], "O75": [0.95, 6.62, 7.83], "O76": [9.0, 7.33, 6.73], "O77": [7.11, 1.85, 1.99], "O78": [5.32, 4.84, 4.45], "O79": [6.61, 8.07, 11.09], "O80": [1.01, 10.21, 8.31], "O81": [9.51, 10.02, 7.08], "O82": [9.87, 11.61, 9.85], "O83": [7.02, 9.69, 2.68], "O84": [9.47, 8.56, 9.65], "O85": [2.6, 5.19, 10.42], "O86": [4.55, 2.83, 2.53], "O87": [6.02, 1.85, 10.33], "O88": [9.13, 4.42, 7.02], "O89": [7.72, 5.6, 4.8], "O90": [3.25, 4.88, 7.04], "Zn91": [2.38, 8.95, 0.52], "Zn92": [7.26, 0.97, 6.08], "Zn93": [7.14, 4.77, 10.0], "Zn94": [3.66, 4.05, 3.83], "Zn95": [3.07, 9.4, 5.75], "Zn96": [8.57, 9.28, 5.63], "Zn97": [1.99, 3.18, 6.99], "Zn98": [5.28, 6.62, 10.97], "Zn99": [5.12, -0.26, 0.12], "Zn100": [5.55, 1.21, 2.92], "Zn101": [2.28, 5.76, 1.36], "Zn102": [5.82, 2.95, 1.01], "Zn103": [2.97, 2.49, 1.53], "Zn104": [9.54, 2.65, 6.36], "Zn105": [2.14, 6.77, 9.43], "Na106": [7.57, 9.58, 0.85]}}, "gap_in_hse06_ev": 2.5, "gap_in_r2scan_ev": 1.34, "levels": [{"charges": "+1/0", "above_valence_edge_in_hse06_ev": null, "below_conduction_edge_in_hse06_ev": null, "notes_on_hse06": ["Here there is no value, as a carrier is spread over the cell at charge 0."]}], "states_in_hse06": [{"charge": "+1", "unpaired_electrons": 0, "lowest_of_the_charges_tried_at_fermi_levels": "throughout the gap", "formation_energy_in_r2scan_ev": -3.13, "correction_included_in_hse06_ev": 0.27, "bonds_of_the_added_Na": "O at 2.21, O at 2.23, O at 2.29, O at 2.31, O at 2.44, O at 2.59 Å", "unpaired_electrons_tried_in_either_method": [0], "starts": {"HSE06": 1, "r²SCAN": 6}, "largest_force_ev_per_angstrom": 0.01, "relaxed_positions_of_atoms_that_moved_over_0.15_angstrom": {"Ga8": [9.0, 9.92, 3.05], "In21": [7.91, 1.42, 9.43], "O55": [9.7, 8.71, 4.17], "O82": [9.71, 11.59, 9.85], "Na106": [7.85, 11.16, 1.1]}}, {"charge": "0", "unpaired_electrons": 1, "carriers": "some spread over the cell", "bonds_of_the_added_Na": "O at 2.20, O at 2.22, O at 2.29, O at 2.31, O at 2.44, O at 2.58 Å", "atoms_with_most_spin": [{"atom": "In22", "spin": 0.03, "from_the_added_atom_angstrom": 6.6, "bonds": "O at 2.05, O at 2.12, O at 2.12, O at 2.19, O at 2.27 Å"}], "unpaired_electrons_tried_in_either_method": [1], "starts": {"HSE06": 2, "r²SCAN": 12}, "largest_force_ev_per_angstrom": 0.011, "relaxed_positions_of_atoms_that_moved_over_0.15_angstrom": {"Ga8": [8.99, 9.92, 3.05], "In21": [7.91, 1.42, 9.42], "O55": [9.7, 8.72, 4.18], "O82": [9.71, 11.59, 9.86], "Zn99": [5.01, -0.21, 0.03], "Na106": [7.85, 11.17, 1.1]}}]}